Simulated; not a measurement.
{"formula": "PbZr3O4F6", "space_group": "Fm-3m", "property": "large polarons", "method": {"name": "r²SCAN, by Fröhlich's model and Feynman's solution of it, from the band masses, the Born charges and the vibrations at Γ", "program": "dft", "known_error": "In our tests on six simple semiconductors and halides, the electrons' coupling lay within 20% of the value that follows from measurements in five (listed by Devreese, arXiv:cond-mat/0004497) and was half of it in CuCl (whose measured phonon we took from memory), and holes, edges of d or f bands and compounds of Pb, Bi or Po weren't tested."}, "notes": ["Spin–orbit coupling is left out. Where an edge is made of the levels of Pb, other than s levels, it can change that carrier's mass severalfold, and the other values change with the mass.", "Masses are in electron masses, at the polar phonons' energy from each band edge, and α is the Fröhlich coupling. The model leaves out short-range forces, which can trap a carrier whatever its α.", "The remaining notes are on the crystal's structure and ground state.", "The gap in r²SCAN is typically 20 to 30% too narrow, by our tests.", "With spin–orbit coupling a gap in r²SCAN is usually too narrow, so it needn't be nearer the real one than the gap without."], "values": {"electron_frohlich_coupling": 4.26, "electron_polaron_binding_meV": 248, "electron_polaron_mass_m_e": 5.0, "hole_frohlich_coupling": 3.17, "hole_polaron_binding_meV": 181, "hole_polaron_mass_m_e": 1.7, "mean_longitudinal_polar_phonon_meV": 55}, "structure": {"cell": {"a": 10.947}, "sites": [["Pb", "8c", 0.25, 0.25, 0.25], ["Zr", "24e", 0.2769, 0, 0], ["O", "32f", 0.3841, 0.3841, 0.3841], ["F", "48h", 0, 0.164, 0.164]], "relaxed_in": "r²SCAN", "starting_structure": "a calculated one from the Materials Project"}, "ground_state": {"method": "r²SCAN", "program": "dft", "energy_above_hull_meV_per_atom": 0, "magnetic_order": "none"}, "notes_on_the_results": {"notes": ["ε∞ is 3.99 and ε₀ is 23.0, and 1/ε∞ − 1/ε₀, as a mean over directions, is 0.207. The longitudinal polar modes that screen most lie between 10 and 80 meV. One mean stands for them only roughly.", "Electrons, at X: the conductivity mass is 1.5, and α uses ⟨√m⟩² = 1.5. Summed over the polar modes, α is 4.26, and with a mean phonon of 55 meV the length √(ħ/2mω) is 6.7 Å. The polaron is bound by 248 meV, and its mass is 5.0. With the band's anisotropy, the coupling adds to the polaron's mass, to first order, as α = 5.19 would in a round band. By direction and band, the masses run from about 0.63 to 3.6 or more, so one mass stands for them only roughly. The band is no ellipsoid, and by a rough estimate its warping could change the polaron's mass by a tenth to a fifth.", "Holes, at Γ: the conductivity mass is 0.86, and α uses ⟨√m⟩² = 0.85. Summed over the polar modes, α is 3.17, and with a mean phonon of 55 meV the length √(ħ/2mω) is 9.1 Å. The polaron is bound by 181 meV, and its mass is 1.7.", "Each band within 0.12 eV of an edge is calculated out to 0.4 Å⁻¹ from it, and interpolated smoothly between the calculated directions. The conductivity mass is from the carriers' mean squared speed in those bands, by Boltzmann's weights. Their kT is set to two fifths of the phonons' energy, so that a parabolic band's current would be carried at that energy.", "For the coupling and the range of masses, a band is taken as a parabola in each direction, which understates α and the polaron's mass where it flattens further out. Where it doesn't reach the phonons' energy, the parabola is fitted where it comes nearest to that, and is rough. In the coupling, a split-off band counts by its Boltzmann factor at 300 K, or is left out if it's over 0.04 eV away and flat in some direction. A polaron's mass is the conductivity mass times the factor that Feynman's whole solution gives for the ellipsoid that best fits its band."]}, "run_times": {"this_property": ["r²SCAN DFPT Γ-point phonons, permittivity and Born charges with their ground state (28 atoms, 3×3×3 k-mesh, further k-points of its own for the field's response): 34 s on 16 vCPUs (AMD EPYC).", "r²SCAN single point with band energies, 2 runs (28 atoms, 3×3×3 k-mesh): 10 s (bands at 49 k-points) and 12 s (bands at 56 k-points) on 16 vCPUs (AMD EPYC).", "Together these used 15 vCPU-minutes."]}}